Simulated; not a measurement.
{"title": "Diffusion of Hf through Ti₂AlN, by Al vacancies", "series": ["Guests in Ti₂AlN, on the Al site", "Hf in conducting nitrides, on a metal's site"], "method": "Plane-wave PAW DFT in our DFT code, in a neutral periodic cell of the ideal crystal, of fixed size, at 0 K, with no zero-point energy or spin–orbit coupling. The learned potential PET-OMat-S 1.0 proposed starting structures, and gives none of the values. r²SCAN relaxed them with quicker settings: a 2×2×2 k-mesh, a smearing of 0.2 eV, coarser grids, larger cores for a host's late metals, and plane waves that fade out around 390 eV. r²SCAN's energies are single points at those structures, on a 6×6×5 mesh (interpolated from a coarser one) with that cutoff at 510 eV and a search for lower electronic and magnetic states, and are extrapolated from a smearing of 0.1 eV to none. PBEsol, RPBE and optB86b-vdW gave single points on the coarse mesh, with spin only where r²SCAN has moments and with those structures stretched to each one's own lattice, and take r²SCAN's correction for the mesh.", "search": "The potential found 9 forms and tried 29 paths between them. r²SCAN then made 10 relaxations, screened the saddles that could matter by single points, and made 3 climbing-image elastic bands, from bent starts. No saddle's vibrations were calculated. The search allows one vacancy, within 5.9 Å of the guest, and at most one host atom on a wrong site, so it leaves out clusters of vacancies. This is diffusion through the perfect lattice, while in a real film grain boundaries are often much faster.", "definitions": "The migration barrier is the highest saddle of the lowest path found on which the guest can travel without end, over the defect's lowest form. The pair has to travel as a whole, so the vacancy must also get round the guest, or leave it and come back. A binding energy is positive where the two attract. The activation energies are the highest saddle over the lone guest on its site, with and without the cost of making the vacancy, and hold at low temperature while few guests are paired. But where a vacancy costs less than the binding energy, most guests on these sites are paired in equilibrium, so the one with equilibrium vacancies counts from the pair, and equals the migration barrier. Clusters aren't allowed for. A guest that prefers another sort of site has to pay that difference too. A removed host atom joins its own pure element (hexagonal close-packed Ti; face-centred cubic Al; N₂ gas), so energies for different sites aren't for one equilibrium. A relaxation volume is by how much the defect would swell the crystal at a fixed shape (which the bulk modulus also assumes), and directions are on the conventional cell's three axes.", "known_errors": "Against measurements, the main method's activation energies with equilibrium vacancies, taken at a pure element's chemical potential or midway between the two and not at these records' narrower limits, were 51% off on average (2.25 eV, and at worst 101% too high, for Mo in MoSi₂) for 10 cases in TiC, ZrC, NbC, NiAl, MoSi₂, TiSi₂, CoSi₂ and TiN, and 9 were too high. That misses our mark for the values. The other functionals erred alike. The cell's size and the search's limits explain a part. The rest, which wasn't tested, is probably that real samples are off stoichiometry, and diffuse by clusters of defects or along boundaries. So diffusion in a real film may be many decades faster. The barrier wasn't checked apart from the other terms. In tests, a final mesh 1.6 times as dense moved 9 barriers by 0.01 eV on average (0.4% of their size, and 0.03 eV at most), and 21 vacancies' formation energies by 0.03 eV on average (1.4% of their size, and 0.13 eV at most). Cells of twice the size moved 14 barriers by 0.09 eV on average (3.0% of their size, and 0.39 eV at most), and 12 vacancies' formation energies by 0.07 eV on average (2.3% of their size, and 0.29 eV at most). VASP in our DFT code's place moved 7 barriers by 0.01 eV on average (0.3% of their size, and 0.02 eV at most), and 4 vacancies' formation energies by 0.01 eV on average (0.3% of their size, and 0.02 eV at most). The search can miss a lower path or form. Of 53 routes that a test searched again, twice as hard and with other potentials, 4 ended with a saddle or a resting form over 0.1 eV lower, and 2 with one that much higher, by up to 23% of the barrier. Binding energies are less sure in proportion. The denser mesh moved 7 of them by 0.03 eV on average (9% of their size, and 0.06 eV at most), and the larger cells moved 10 by 0.04 eV (10%, and 0.14 eV at most).", "doubts": ["Some of these results are doubtful; see the notes after them."], "host": {"name": "Ti₂AlN", "structure": "layered MAX phase", "space_group": "P6_3/mmc (194)", "r²SCAN lattice constants, Å": [2.977, 2.977, 13.621], "r²SCAN bulk modulus, GPa": 167, "supercell": "128 sites, at least 11.91 Å from their images", "formation energy, eV per atom": {"r²SCAN": -1.3, "PBEsol": -1.29, "RPBE": -1.07, "optB86b-vdW": -1.28}, "r²SCAN mean Bader charges, e": {"Ti": 1.36, "Al": -0.84, "N": -1.88}}, "values": {"migration barrier, eV": {"r²SCAN": 0.88, "PBEsol": 0.8, "RPBE": 0.77, "optB86b-vdW": 0.77}, "vacancy's formation energy, eV": {"against pure Al": {"r²SCAN": 3.28, "PBEsol": 3.17, "RPBE": 2.95, "optB86b-vdW": 3.13}}, "activation energy with equilibrium vacancies, eV": {"against pure Al": {"r²SCAN": 4.13, "PBEsol": 3.95, "RPBE": 3.69, "optB86b-vdW": 3.88}}, "binding energy of the lowest pair, eV": {"r²SCAN": 0.03, "PBEsol": 0.02, "RPBE": 0.02, "optB86b-vdW": 0.02}, "activation energy at a fixed concentration of vacancies, eV": {"r²SCAN": 0.85, "PBEsol": 0.78, "RPBE": 0.74, "optB86b-vdW": 0.75}, "r²SCAN binding energy of a pair 5.16 Å apart, eV": 0.03, "the path's highest hop that moves the guest": {"in which": "the guest moves 2.68 Å", "its top over the lowest pair, eV": {"r²SCAN": 0.64, "PBEsol": 0.5, "RPBE": 0.54, "optB86b-vdW": 0.49}}, "directions": "That barrier is for travel within the (0 0 1) plane or any equivalent. No way in all three dimensions was established. A vacancy that goes further than 5.9 Å from the guest wasn't tried, and might open more directions at that barrier.", "agreement": "r²SCAN, PBEsol, RPBE and optB86b-vdW put the migration barrier from 0.77 to 0.88 eV, a spread of 12% of r²SCAN's value."}, "rates": {"about": "Each is log₁₀ of a rate in s⁻¹, as ν exp(−E/kT) with that functional's energy. ν is 4.2 THz, the frequency in a sine-shaped well of the limiting hop's r²SCAN height, length and mass. That leaves out the entropy and the number of equivalent hops, which can add two or more decades, and an error of 0.1 eV is 0.75 decades at 400 °C.", "one pair's passages over the highest saddle": {"100 °C": {"r²SCAN": 0.7, "PBEsol": 1.8, "RPBE": 2.3, "optB86b-vdW": 2.2}, "400 °C": {"r²SCAN": 6.0, "PBEsol": 6.6, "RPBE": 6.9, "optB86b-vdW": 6.9}, "800 °C": {"r²SCAN": 8.5, "PBEsol": 8.9, "RPBE": 9.0, "optB86b-vdW": 9.0}}}, "the lowest form, in r²SCAN": {"form": "The guest is on a site of Al, 0.04 Å from its centre. Empty site: Al (5.1 Å from the guest).", "guest's nearest atoms' distances, Å": {"Ti": [2.85, 2.85, 2.85, 2.85, 2.88, 2.88], "Al": [2.98, 2.98, 2.99, 3.0, 3.01, 3.02]}, "guest's Bader charge, e": -0.08, "guest's Bader volume, Å³": 21.2, "guest's moment, μB": -0.06, "relaxation volume, Å³": 5.8, "atoms around the guest (x y z from it, Å)": "Ti 0.04 1.71 -2.28; Ti 0.04 1.71 2.28; Ti -1.46 -0.90 -2.28; Ti -1.46 -0.90 2.28; Ti 1.53 -0.89 -2.28; Ti 1.53 -0.89 2.28; Al -1.44 2.60 0.00; Al -2.98 -0.06 0.00; Al 1.49 2.59 0.00; Al -1.50 -2.59 0.00; Al 3.01 -0.06 0.00; Al 1.55 -2.59 0.00"}, "the highest saddle, in r²SCAN": {"on a hop in which": "an atom of Al moves 2.97 Å", "that atom's nearest atoms' distances, Å": {"Al": [2.56, 2.82], "Ti": [2.63, 2.63, 3.0, 3.01, 3.02, 3.02]}, "guest's nearest atoms' distances, Å": {"Ti": [2.79, 2.79, 2.86, 2.86, 2.96, 2.96], "Al": [2.92, 2.96, 3.05, 3.07, 3.1]}, "guest's moment, μB": 0.0, "relaxation volume, Å³": 7.3, "atoms around the guest (x y z from it, Å)": "Ti 0.13 1.55 -2.32; Ti 0.13 1.55 2.32; Ti -1.38 -1.04 2.28; Ti -1.38 -1.04 -2.28; Al 1.52 2.49 0.00; Al -2.95 -0.14 0.00; Ti 1.60 -1.03 -2.27; Ti 1.60 -1.03 2.27; Al -1.41 -2.71 0.00; Al 3.06 -0.19 0.00; Al 1.58 -2.66 0.00"}, "path": {"about": "Energies here are r²SCAN's with the quicker settings, over form A, which is the lowest with the final ones. These hops can be repeated without end, and each round advances the guest by 2.58 Å along [2 1 0] on average.", "forms": {"A": {"energy, eV": 0.0, "form": "The guest is on a site of Al, 0.04 Å from its centre. Empty site: Al (5.1 Å from the guest)."}, "B": {"energy, eV": 0.06, "form": "The guest is on a site of Al, 0.15 Å from its centre. Empty site: Al (2.8 Å from the guest)."}}, "hops": [{"from": "A", "to": "B", "in which": "an atom of Al moves 2.97 Å", "top, eV": 0.87}, {"from": "B", "to": "B", "in which": "the guest moves 2.68 Å", "top, eV": 0.65}, {"from": "B", "to": "B", "in which": "an atom of Al moves 2.77 Å", "top, eV": 0.6}, {"from": "B", "to": "A", "in which": "an atom of Al moves 2.97 Å", "top, eV": 0.87}]}, "notes_on_the_results": {"doubts": ["A host atom's hop limits the path, and atoms can take wrong sites well under its top. Cycles with two host atoms on wrong sites weren't tried, so the barrier is an upper bound."]}, "run_times": ["r²SCAN relaxation of the perfect supercell, in our DFT code (128 atoms): 70 s on 16 vCPUs (AMD EPYC).", "r²SCAN single points at the full cutoff, on the fine mesh with a search for lower electronic states, and on the coarse mesh, in our DFT code, 2 runs (127 to 128 atoms): 373 to 1,413 s each on 32 vCPUs (AMD EPYC).", "single points in PBEsol, RPBE, optB86b-vdW, in our DFT code, 2 runs (127 to 128 atoms): 147 to 1,229 s each on 8 vCPUs (AMD EPYC).", "relaxations of a reference crystal or molecule in each functional, in our DFT code, 10 runs (1 to 8 atoms): 6 to 39 s each on 8 vCPUs (AMD EPYC, Intel Xeon).", "a search for forms and paths with the learned potential PET-OMat-S 1.0, which only proposes structures (127 atoms): 294 s on 8 vCPUs (Intel Xeon).", "a stretch of the search for the lowest path, which is many r²SCAN relaxations and elastic bands, in our DFT code (127 atoms): 105 s on one H100.", "r²SCAN single points at the full cutoff, on the fine mesh with a search for lower electronic states, and on the coarse mesh, in our DFT code, 6 runs (127 to 128 atoms): 39 to 105 s each on one H100.", "single points in PBEsol, RPBE, optB86b-vdW, in our DFT code, 2 runs (127 to 128 atoms): 11 to 69 s each on one H100.", "a search for single sites' forms with the learned potential PET-OMat-S 1.0, which only proposes structures, 2 runs (127 to 128 atoms): 108 to 326 s each on 4 vCPUs (AMD EPYC).", "r²SCAN relaxations of one site, in our DFT code, 2 runs (127 to 128 atoms): 118 to 142 s each on 8 vCPUs (AMD EPYC, AMD EPYC 9755)."]}